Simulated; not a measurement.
{"formula": "C10H15N3OS", "space_group": "P-1", "property": "refractive index and optical absorption", "method": {"name": "r²SCAN+rVV10 by independent particles, moved to HSE06's gap, without excitons, local fields, phonons or spin–orbit coupling", "program": "dft", "known_error": "In our tests on three crystals of molecules or rare-gas atoms the refractive index was 6 to 9% too high, partly because their relaxed cells are denser than the measured ones."}, "notes": ["Local fields, which are strong in a molecule or a molecular ion, would lower the index most along its bonds, and can halve the birefringence, though they hardly changed a carbonate's.", "The onsets rest on HSE06's gap, which is too narrow in such crystals, and leave out excitons, which lower a real edge and so take back much of that error, or reverse it. In our two tests, that gap lay 0.3 and 0.4 eV above the measured edge of absorption.", "Coordinates of k are in the reciprocal axes of the conventional cell.", "The remaining notes are on the crystal's structure and ground state.", "In a crystal of molecules, the gap in r²SCAN+rVV10 was typically 35 to 45% narrower than by G₀W₀ in our tests."], "caution": "Some of these results are doubtful; see the notes after them.", "structure": {"cell": {"a": 7.457, "b": 8.141, "c": 9.738, "alpha": 87.57, "beta": 68.09, "gamma": 85.12}, "sites": [["C", "2i", 0.0313, 0.2008, 0.0924], ["C", "2i", 0.0541, 0.3443, 0.6514], ["C", "2i", 0.1911, 0.246, 0.3882], ["C", "2i", 0.1836, 0.7578, 0.8193], ["C", "2i", 0.2172, 0.2418, 0.5361], ["C", "2i", 0.2618, 0.6071, 0.8831], ["C", "2i", 0.3191, 0.0272, 0.7263], ["C", "2i", 0.4283, 0.1588, 0.7295], ["C", "2i", 0.4861, 0.8423, 0.1643], ["C", "2i", 0.4858, 0.2869, 0.6166], ["H", "2i", 0.0536, 0.1818, 0.9766], ["H", "2i", 0.0674, 0.4733, 0.6156], ["H", "2i", 0.0877, 0.0896, 0.134], ["H", "2i", 0.0463, 0.2133, 0.4029], ["H", "2i", 0.0883, 0.6911, 0.3384], ["H", "2i", 0.0673, 0.3322, 0.7593], ["H", "2i", 0.1153, 0.3024, 0.0972], ["H", "2i", 0.2093, 0.3714, 0.3433], ["H", "2i", 0.2066, 0.7328, 0.7039], ["H", "2i", 0.1836, 0.5012, 0.8792], ["H", "2i", 0.2414, 0.6275, 0.9982], ["H", "2i", 0.2985, 0.1623, 0.3092], ["H", "2i", 0.3554, 0.8949, 0.8978], ["H", "2i", 0.4157, 0.5771, 0.8211], ["H", "2i", 0.4256, 0.41, 0.4543], ["O", "2i", 0.3881, 0.6192, 0.3883], ["N", "2i", 0.2974, 0.8975, 0.8173], ["N", "2i", 0.4052, 0.2998, 0.5122], ["N", "2i", 0.4166, 0.8451, 0.0756], ["S", "2i", 0.2148, 0.0235, 0.5938]], "relaxed_in": "r²SCAN+rVV10", "starting_structure": "a measured one from the Crystallography Open Database"}, "values": {"refractive_index_at_long_wavelengths": 1.73, "electronic_permittivity": 3.0, "refractive_index_at_589_nm": 1.77, "refractive_index_at_589_nm_by_polarisation": {"at 55° from a": 1.56, "at 39° from b": 1.84, "at 35° from a": 1.9}, "birefringence_at_long_wavelengths": 0.297, "birefringence_at_589_nm": 0.339, "abbe_number": 23, "onset_of_direct_absorption_at_1_per_μm_eV": 4.2, "onset_above_band_gap_eV": 0.09, "onset_of_direct_absorption_at_10_per_μm_eV": 4.34, "direct_absorption_at_589_nm_per_μm": 0, "efficiency_of_an_ideal_solar_cell_0.5_μm_thick_by_direct_absorption_percent": 0.0}, "ground_state": {"method": "r²SCAN+rVV10", "program": "dft", "energy_above_hull_meV_per_atom": 161, "magnetic_order": "none"}, "notes_on_the_results": {"notes": ["Every transition is moved up by 0.80 eV, which makes the least direct gap 4.20 eV, as in HSE06. The band gap in HSE06 is 4.11 eV, and without phonons nothing is absorbed between the two.", "The transition across r²SCAN+rVV10's least direct gap, at the zone-boundary point k = (0.5, 0, 0), is forbidden or nearly so: its Kane energy 2|p|²/m is under 0.01 eV. The first transition at that point whose mean Kane energy is 1 eV or more lies 0.26 eV higher.", "Some polarisation reaches 1 per μm at 4.20 eV, but from 4.74 to 4.90 eV none does, and only at 6.14 eV do they all. The first polarisation lies at 47° from a and the last at 52° from b, 68° apart. In between, the strongest absorption falls back to 0.00 per μm, at 4.80 eV.", "Up to 11 eV, the mean ε₂, smoothed by 0.1 eV, has peaks of 4.4 at 4.4 eV, 2.3 at 5.9 eV, 0.96 at 6.7 eV and 2.2 at 8.8 eV.", "A weaker band lies below the main absorption, and the onset at 1 per μm may be either's.", "The remaining notes are on the crystal's structure and ground state.", "Its volume ends 7% smaller than in the measured structure from which it began. The calculation leaves out thermal and zero-point expansion."]}, "run_times": {"this_property": ["HSE06 single point with band energies (60 atoms, 12 k-points, bands at 6 k-points): 20 s on 16 vCPUs (AMD EPYC).", "r²SCAN+rVV10 single point with independent-particle optics (60 atoms, 36 k-points, 220 bands, k·p interpolation between the k-points): 40 s on 16 vCPUs (AMD EPYC).", "r²SCAN+rVV10 single point with independent-particle optics (60 atoms, 36 k-points, 1 k-point for the optics, 82 empty bands): 26 s on 16 vCPUs (AMD EPYC).", "Together these used 23 vCPU-minutes."]}}